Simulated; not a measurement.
{"reaction": "SbBr2 → SbBr + Br", "what": "Loss of Br from antimony dibromide as a radical, in the gas", "about": "Each species is calculated as one uncharged molecule in vacuum, in its lowest form found, whatever its form in a real solid, liquid or vapour. Molecules are chosen to fill series, and some have never been made.", "series": ["Loss of Br from MBr2 as a radical, in the gas", "Loss of X from SbX2 as a radical, in the gas", "Loss of Br from SbBrₙ as a radical, in the gas"], "method": {"program": "The DFT code, in Gaussian basis sets, with all electrons and scalar relativity (X2C).", "structures": "Shapes, conformers and spins were searched with the learned potential OrbMol-v2. The lowest few of each spin were then relaxed in PBE0-D3(BJ), which also gave the harmonic vibrations. That used x2c-TZVPPall on C and H, and the energies' basis on other atoms.", "energies": "Single points on those structures, each with a search for lower electronic states, in x2c-TZVPPall (quadruple zeta from K on) with added diffuse functions, and with no counterpoise correction. Open shells are unrestricted, and so is a singlet where that lowers it. Each species has the spin that is lowest in ωB97M-V, which is the main method. ωB97M(2) is a double hybrid.", "CCSD(T)": "On restricted Hartree–Fock orbitals, in x2c-TZVPPall, plus MP2's change on going to x2c-QZVPPall with added diffuse functions. Hf to Hg instead have cc-pwCVTZ-PP and cc-pwCVQZ-PP, with core potentials. The valence is correlated, with any shells just under it, and the rest is frozen. It isn't extrapolated to a complete basis.", "thermal_terms": "An ideal gas at 1 bar, of rigid rotors with PBE0-D3(BJ)'s unscaled harmonic vibrations. The entropy of modes under about 100 cm⁻¹ is damped by Grimme's formula. Only one conformer counts, so entropies and free energies of floppy molecules are rough. All the methods share these terms, and the spin–orbit shift.", "charges_and_bond_orders": "Intrinsic charges and spin populations come from the DFT code's own form of intrinsic atomic orbitals, and bond orders are Wiberg–Mayer indices in similar orbitals.", "spin_orbit_coupling": "Its shift is that of self-consistent two-component PBE0, in a triple-zeta basis with spin–orbit core potentials on heavy atoms. A light degenerate radical has its first-order lowering instead, and a free F, Cl or Br atom has its hydride's shift plus that lowering (an atom's from the DFT code's built-in PBE atom)."}, "check_against_measurements": "On 36 measured main-group bond enthalpies (nearly all to H, halogens or alkyls, and none of them to Ga or In), ωB97M-V is off by a mean of 10 kJ/mol (3.1%), and passes the marks that were set beforehand. Its changes between like molecules are 18% off, and 40 of the 40 clear ones have the right sign. The other methods' mean errors are PBE0-D3(BJ) 4.7% on 39, r²SCAN-D4 5.4% on 39, ωB97M(2) 3.3%, CCSD(T) 3.3% on 38. Cases that the two ωB97M functionals were probably fitted to don't count for those.", "check_of_the_search": "Of 139 random reactions that were searched again, with 2.5 times the effort and other random starts, 0 of 263 species and 2 of 32 saddles came out over 4 kJ/mol lower. The largest fall in a barrier was 41 kJ/mol (13%). The reaction enthalpies moved by a mean of 0.1 kJ/mol (0.04%). That leaves out 1 whose repeat hadn't ended.", "products_less_reactants": {"enthalpy_at_298_K_kJ_per_mol": {"ωB97M-V": 251.3, "PBE0-D3(BJ)": 265.5, "r²SCAN-D4": 267.5, "ωB97M(2)": 259.7, "CCSD(T)": 252.2}, "agreement": "The 5 values agree on its sign. They span 16 kJ/mol, or 6% of ωB97M-V's.", "its_parts_kJ_per_mol": {"ωB97M-V electronic energy": 270.3, "spin–orbit shift": -19.4, "PBE0-D3(BJ) zero-point energy": -2.0, "heating to 298 K": 2.3}, "PBE0-D3(BJ)_entropy_at_298_K_J_per_mol_K": 105, "ωB97M-V_Gibbs_energy_at_1_bar_kJ_per_mol": {"298 K": 220, "500 K": 197, "700 K": 175}, "D3(BJ)_dispersion's_part_of_PBE0's_value_kJ_per_mol": 6.2}, "the_broken_bond_in_PBE0-D3(BJ)": {"ligand": "Br", "distances_Å": {"Sb–Br": 2.49}, "bond_order": 1.0, "relaxed_force_constant_N_per_m": 186, "ligand's_intrinsic_charge_e": -0.28, "ligand's_Bader_charge_e": -0.46, "electronic_energy_to_part_the_unrelaxed_fragments_kJ_per_mol": 284, "their_relaxation_afterwards_kJ_per_mol": {"the rest": 0, "the ligand": 0}}, "ceilings_on_the_rate": {"method": "A rough ceiling, as no path was searched: the equilibrium constant, times the rate at which the two products would rejoin if every collision of hard spheres 5 Å across did so, and at most kT/h. A barrier to rejoining, a change of spin or the need to line up makes the real rate lower, perhaps by powers of ten. It's the forward rate alone, in the high-pressure limit, so a small molecule at a reactor's pressure can be far slower, and a surface far faster. The rates aren't checked against measurements, and an error of 10 kJ/mol changes one 8-fold at 300 °C. The methods share their entropies, whose error can be tenfold too, and isn't in the spread.", "200 °C": {"log10_of_the_rate_per_s": {"ωB97M-V": -12.4, "PBE0-D3(BJ)": -14.0, "r²SCAN-D4": -14.2, "ωB97M(2)": -13.4, "CCSD(T)": -12.5}, "spread_across_methods_in_powers_of_ten": 1.8, "in_ωB97M-V": {"set_by": "the products' parting", "ΔH_kJ_per_mol": 252, "log10_of_the_prefactor_of_exp(−ΔH/RT)_per_s": 15.4}}, "300 °C": {"log10_of_the_rate_per_s": {"ωB97M-V": -7.6, "PBE0-D3(BJ)": -8.9, "r²SCAN-D4": -9.1, "ωB97M(2)": -8.3, "CCSD(T)": -7.7}, "spread_across_methods_in_powers_of_ten": 1.5, "in_ωB97M-V": {"set_by": "the products' parting", "ΔH_kJ_per_mol": 253, "log10_of_the_prefactor_of_exp(−ΔH/RT)_per_s": 15.5}}, "400 °C": {"log10_of_the_rate_per_s": {"ωB97M-V": -4.2, "PBE0-D3(BJ)": -5.3, "r²SCAN-D4": -5.4, "ωB97M(2)": -4.8, "CCSD(T)": -4.2}, "spread_across_methods_in_powers_of_ten": 1.3, "in_ωB97M-V": {"set_by": "the products' parting", "ΔH_kJ_per_mol": 253, "log10_of_the_prefactor_of_exp(−ΔH/RT)_per_s": 15.5}}}, "species": [{"species": "SbBr2", "name": "antimony dibromide", "formula": "Br2Sb", "spin": "doublet", "⟨S²⟩_in_ωB97M-V": 0.754, "starts_relaxed": {"by the learned potential": 8, "by DFT, until clearly higher": 3}, "in_PBE0-D3(BJ)": {"bonds_to_the_centre": [{"ligand": "Br", "count": 2, "distances_Å": {"Sb–Br": 2.489}, "bond_order": 1.0, "relaxed_force_constant_N_per_m": 186, "ligand's_intrinsic_charge_e": -0.28}], "angles_degrees": {"Br–Sb–Br": [99]}, "centre's_charge_e": {"intrinsic": 0.55, "Bader": 0.92}, "centre's_intrinsic_spin_population": 0.89, "dipole_moment_D": 2.07, "highest_filled_level_eV": -6.27, "orbital_gap_eV": 2.88, "zero_point_energy_kJ_per_mol": 3.6, "entropy_at_298_K_J_per_mol_K": 331, "strongest_harmonic_infrared_bands_[cm⁻¹,km/mol]": [[255, 58]], "atoms_Å": "Sb 0.000 0.000 0.000; Br -0.720 -0.415 2.346; Br 2.059 -1.398 -0.049"}}, {"species": "SbBr", "name": "antimony monobromide", "formula": "BrSb", "spin": "triplet", "⟨S²⟩_in_ωB97M-V": 2.005, "spins_tried": ["singlet", "triplet"], "starts_relaxed": {"by the learned potential": 18, "by DFT, until clearly higher": 2}, "in_PBE0-D3(BJ)": {"bonds_to_the_centre": [{"ligand": "Br", "count": 1, "distances_Å": {"Sb–Br": 2.485}, "bond_order": 1.09, "relaxed_force_constant_N_per_m": 193, "ligand's_intrinsic_charge_e": -0.26}], "centre's_charge_e": {"intrinsic": 0.26, "Bader": 0.47}, "centre's_intrinsic_spin_population": 1.89, "dipole_moment_D": 1.76, "highest_filled_level_eV": -6.35, "orbital_gap_eV": 3.34, "zero_point_energy_kJ_per_mol": 1.6, "entropy_at_298_K_J_per_mol_K": 262, "strongest_harmonic_infrared_bands_[cm⁻¹,km/mol]": [[260, 23]], "atoms_Å": "Sb 0.000 0.000 0.000; Br 1.790 -0.500 -1.649"}}, {"species": "Br", "name": "bromine atom", "formula": "Br", "smiles": "[Br]", "spin": "doublet", "⟨S²⟩_in_ωB97M-V": 0.752}], "run_times": ["search over shapes, conformers and spins, with the learned potential OrbMol-v2, 2 runs (2 to 3 atoms): 9 to 17 s each on 4 vCPUs (AMD EPYC).", "PBE0-D3(BJ) relaxations and vibrations, in the DFT code, 3 runs (1 to 3 atoms): 7 to 285 s each on 4 vCPUs (AMD EPYC, Intel Xeon).", "single points in four functionals, with PBE0's charges and bond orders, in the DFT code, 3 runs (1 to 3 atoms): 12 to 62 s each on 4 vCPUs (AMD EPYC, Intel Xeon).", "PBE0 single points without and with spin–orbit coupling, in the DFT code, 3 runs (2 to 3 atoms): 3 to 25 s each on 4 vCPUs (AMD EPYC).", "CCSD(T) in a triple-zeta basis, and MP2 in a quadruple-zeta one, in the DFT code (3 atoms): 41 s on 8 vCPUs (AMD EPYC).", "CCSD(T) in a triple-zeta basis, and MP2 in a quadruple-zeta one, in the DFT code, 2 runs (1 to 2 atoms): 4 to 17 s each on 4 vCPUs (AMD EPYC).", "PBE0-D3(BJ) single points of the two unrelaxed fragments, in the DFT code (2 atoms): 10 s on 4 vCPUs (AMD EPYC)."]}